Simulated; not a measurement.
{"formula": "Zn4Se3S", "space_group": "R3m", "property": "surface energy and band edges", "of": {"face": "(1 1 -2 0)", "termination": "Zn4Se3S, with Zn4Se3S at 1.98 Å beneath it as cut"}, "method": {"name": "r²SCAN on a slab, with HSE06 for the band edges that are marked so", "program": "dft", "known_error": "In our tests on ten faces, ionisation energies were on average 0.4 eV off in HSE06 and 0.8 in r²SCAN, and up to 1.1 and 1.7 too low (MgO), and seven faces' affinities 0.3 and 0.4 eV off on average, and up to 0.9 and 1.2; the surface energy is untested."}, "notes": ["The cut breaks 6.8 Zn–Se (2.44 Å) and 2.3 Zn–S (2.39 Å) bonds per nm², for the two new faces together.", "The slab is bare and stoichiometric. A learned potential (PET-OMat) chose its cut and starting positions, from which r²SCAN relaxed it, with its middle held. A reconstruction may have been missed.", "The remaining notes are on the crystal's structure and ground state.", "The gap in r²SCAN is typically 20 to 30% too narrow, by our tests."], "values": {"surface_energy_J_per_m2": 0.43, "ionisation_energy_eV": 5.93, "electron_affinity_eV": 4.02, "ionisation_energy_hse06_eV": 6.29, "electron_affinity_hse06_eV": 3.81, "gap_at_face_eV": 1.91, "tensile_surface_stress_averaged_over_directions_N_per_m": 0.3, "outer_atoms_move_out_from_slab_middle_A": {"Zn": {"least": -0.62, "greatest": -0.4}, "S": -0.11, "Se": 0.23}}, "structure": {"cell": {"a": 3.957, "c": 38.791}, "sites": [["Zn", "3a", 0, 0, 0], ["Zn", "3a", 0, 0, 0.2482], ["Zn", "3a", 0, 0, 0.4966], ["Zn", "3a", 0, 0, 0.7448], ["Se", "3a", 0, 0, 0.3114], ["Se", "3a", 0, 0, 0.5598], ["Se", "3a", 0, 0, 0.8081], ["S", "3a", 0, 0, 0.0602]], "relaxed_in": "r²SCAN", "starting_structure": "a calculated one from the Alexandria database", "slab": {"atoms": 72, "thickness_A": 17.8, "surface_cell": {"a": 6.85, "b": 13.13, "gamma": 80.0}}}, "ground_state": {"method": "r²SCAN", "program": "dft", "energy_above_hull_meV_per_atom": 9, "magnetic_order": "none"}, "run_times": {"this_property": ["The learned potential PET-OMat, first guess at the structure, which DFT may not use (8 atoms): 10 s on 4 vCPUs (AMD EPYC).", "The learned potential PET-OMat, screening and relaxations of candidate slabs, 4 runs (at most 128 atoms): from 51 s (1 face) to 3.1 min (13 faces) on 16 vCPUs, summing to 6.3 min.", "r²SCAN relaxation in a fixed cell, 4 runs (cell with vacuum): from 54 s (48 atoms, 6 k-points, 4 steps) to 79 s (72 atoms, 6 k-points, 5 steps) on 16 vCPUs, summing to 4.2 min.", "r²SCAN single point, 7 runs: from 8 s (8 atoms, 78 k-points) to 3.8 min (48 atoms, 6 k-points, cell with vacuum) on 4 vCPUs, summing to 8.5 min.", "r²SCAN single point, 14 runs: from 24 s (48 atoms, 4 k-points, cell with vacuum) to 6.2 min (72 atoms, 40 k-points, cell with vacuum) on 16 vCPUs (AMD EPYC), summing to 28 min.", "r²SCAN single point with band energies, 2 runs (72 atoms, 6 k-points, cell with vacuum): 2.5 min (bands at 15 k-points) and 2.9 min (bands at 17 k-points) on 16 vCPUs (AMD EPYC).", "r²SCAN single point with band energies, 2 runs (8 atoms, bands at 1 k-point): 7 s (49 k-points) and 9 s (64 k-points) on 4 vCPUs (AMD EPYC).", "HSE06 single point (8 atoms, 64 k-points): 41 s on 16 vCPUs (Intel Xeon).", "HSE06 single point, 2 runs (48 atoms, cell with vacuum): 6.9 min (2 k-points) and 37 min (4 k-points) on 16 vCPUs (AMD EPYC).", "Together these used 24 vCPU-hours.", "These runs were for 6 cuts of its faces together."]}}